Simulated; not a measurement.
{"formula": "C14H18N12O8Zn", "space_group": "P-1", "property": "band gap", "method": {"name": "HSE06, without phonons or spin–orbit coupling, but for the values that name the coupling", "program": "dft"}, "notes": ["HSE06's band edges were sought on its k-mesh, at points where the ground state's bands lie at or near their edges, and where its own levels pointed to a narrower gap. So a place that symmetry doesn't fix is usually taken from those bands, and is only rough.", "Coordinates of k are in the reciprocal axes of the conventional cell."], "structure": {"cell": {"a": 7.352, "b": 8.437, "c": 8.569, "alpha": 74.46, "beta": 84.52, "gamma": 88.32}, "sites": [["Zn", "1a", 0, 0, 0], ["C", "2i", 0.0169, 0.8627, 0.3723], ["C", "2i", 0.0646, 0.7583, 0.5178], ["C", "2i", 0.1739, 0.6992, 0.2327], ["C", "2i", 0.2152, 0.5924, 0.3802], ["C", "2i", 0.3089, 0.4376, 0.3836], ["C", "2i", 0.3311, 0.8564, 0.842], ["C", "2i", 0.4692, 0.117, 0.2256], ["O", "2i", 0.0867, 0.1989, 0.0714], ["O", "2i", 0.2541, 0.7259, 0.842], ["O", "2i", 0.2628, 0.973, 0.8944], ["O", "2i", 0.3218, 0.3835, 0.8535], ["N", "2i", 0.0736, 0.8336, 0.2299], ["N", "2i", 0.1627, 0.6225, 0.5229], ["N", "2i", 0.3333, 0.376, 0.2553], ["N", "2i", 0.3679, 0.3333, 0.5184], ["N", "2i", 0.4072, 0.2319, 0.3181], ["N", "2i", 0.4312, 0.2036, 0.4748], ["H", "2i", 0.0705, 0.0311, 0.6314], ["H", "2i", -0.0274, 0.2559, 0.0949], ["H", "2i", 0.019, 0.7817, 0.6338], ["H", "2i", 0.1686, 0.2766, 0.987], ["H", "2i", 0.2203, 0.6739, 0.118], ["H", "2i", 0.3251, 0.3693, 0.7441], ["H", "2i", 0.384, 0.1326, 0.1253], ["H", "2i", 0.3101, 0.5014, 0.8407], ["H", "2i", 0.4538, -0.0065, 0.3064]], "relaxed_in": "r²SCAN+rVV10", "starting_structure": "a measured one from the Crystallography Open Database"}, "values": {"band_gap_eV": 4.08, "gap_type": "indirect, but nearly direct", "valence_top_at": "zone-boundary point k = (0, 0, 0.5)", "conduction_bottom_at": "zone-boundary point k = (0, 0.5, 0.5)", "least_direct_gap_eV": 4.11, "least_direct_gap_at": "near k = (0.04, 0.25, 0.45)", "band_gap_with_spin_orbit_eV": 4.08}, "ground_state": {"method": "r²SCAN+rVV10", "program": "dft", "energy_above_hull_meV_per_atom": 236, "band_gap_eV": 2.88, "magnetic_order": "none"}, "notes_on_the_results": {"notes": ["Spin–orbit coupling doesn't change the gap in r²SCAN on this structure, and so is taken not to change HSE06's.", "The remaining notes are on the crystal's structure and ground state.", "Its volume ends 8% smaller and its cell's c ends 6% shorter than in the measured structure from which it began. The calculation leaves out thermal and zero-point expansion."], "on_the_method": {"known_error": "In our tests on crystals other than halides to which it gave 4 to 6 eV, HSE06 missed 14 measured band gaps by 0.4 eV on average, nearly always too narrow, and 28 edges of absorption by as much, either way."}}, "run_times": {"this_property": ["HSE06 single point with band energies (53 atoms, 18 k-points, bands at 8 k-points): 40 s on 32 vCPUs (AMD EPYC).", "r²SCAN single point, 2 runs (53 atoms): 6 s (18 k-points) and 18 s (90 k-points) on 16 vCPUs (AMD EPYC).", "r²SCAN single point with band energies, 3 runs (53 atoms, 18 k-points): from 11 s (bands at 15 k-points) to 23 s (bands at 107 k-points) on 16 vCPUs (AMD EPYC), summing to 50 s.", "r²SCAN+SOC single point with band energies (53 atoms, 18 k-points, with a search for the band edges over many further k-points): 36 s on 16 vCPUs (AMD EPYC).", "Together these used 51 vCPU-minutes.", "Of these, the runs added for a study of the band edges with spin–orbit coupling (methods run: r²SCAN, r²SCAN+SOC) used 29 vCPU-minutes.", "A calculation may also rest on runs that weren't added for it."]}}